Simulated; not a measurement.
{"reaction": "ZrBr4 + NH3 → ZrBr3(NH2) + HBr", "what": "Exchange of Br in zirconium tetrabromide with NH3, in the gas", "ligands": {"NH2": "amido"}, "about": "Each species is calculated as one uncharged molecule in vacuum, in its lowest form found, whatever its form in a real solid, liquid or vapour. Molecules are chosen to fill series, and some have never been made.", "series": ["Exchange of Br in MBr4 with NH3, in the gas", "Exchange of X in ZrX4 with NH3, in the gas", "Exchange of Br in ZrBr4 with a co-reactant, in the gas"], "method": {"program": "The DFT code, in Gaussian basis sets, with all electrons and scalar relativity (X2C).", "structures": "Shapes, conformers and spins were searched with the learned potential OrbMol-v2. The lowest few of each spin were then relaxed in PBE0-D3(BJ), which also gave the harmonic vibrations. That used x2c-TZVPPall on C and H, and the energies' basis on other atoms.", "energies": "Single points on those structures, each with a search for lower electronic states, in x2c-TZVPPall (quadruple zeta from K on) with added diffuse functions, and with no counterpoise correction. Open shells are unrestricted, and so is a singlet where that lowers it. Each species has the spin that is lowest in ωB97M-V, which is the main method. ωB97M(2) is a double hybrid.", "CCSD(T)": "On restricted Hartree–Fock orbitals, in x2c-TZVPPall, plus MP2's change on going to x2c-QZVPPall with added diffuse functions. Hf to Hg instead have cc-pwCVTZ-PP and cc-pwCVQZ-PP, with core potentials. The valence is correlated, with any shells just under it, and the rest is frozen. It isn't extrapolated to a complete basis.", "thermal_terms": "An ideal gas at 1 bar, of rigid rotors with PBE0-D3(BJ)'s unscaled harmonic vibrations. The entropy of modes under about 100 cm⁻¹ is damped by Grimme's formula. Only one conformer counts, so entropies and free energies of floppy molecules are rough. All the methods share these terms, and the spin–orbit shift.", "charges_and_bond_orders": "Intrinsic charges and spin populations come from the DFT code's own form of intrinsic atomic orbitals, and bond orders are Wiberg–Mayer indices in similar orbitals.", "spin_orbit_coupling": "Its shift is that of self-consistent two-component PBE0, in a triple-zeta basis with spin–orbit core potentials on heavy atoms. A light degenerate radical has its first-order lowering instead, and a free F, Cl or Br atom has its hydride's shift plus that lowering (an atom's from the DFT code's built-in PBE atom)."}, "check_against_measurements": "This reaction counts as unchecked, as the check had too few cases like it. On 30 measured exchange enthalpies (nearly all the mean, per ligand, of replacing all of a centre's halides, methyls or hydrides with HF or water), ωB97M-V is off by a mean of 5 kJ/mol (11%), and passes the marks that were set beforehand.", "check_of_the_search": "Of 139 random reactions that were searched again, with 2.5 times the effort and other random starts, 0 of 263 species and 2 of 32 saddles came out over 4 kJ/mol lower. The largest fall in a barrier was 41 kJ/mol (13%). The reaction enthalpies moved by a mean of 0.1 kJ/mol (0.04%). That leaves out 1 whose repeat hadn't ended.", "products_less_reactants": {"enthalpy_at_298_K_kJ_per_mol": {"ωB97M-V": 73.0, "PBE0-D3(BJ)": 80.4, "r²SCAN-D4": 81.0, "ωB97M(2)": 81.1, "CCSD(T)": 78.3}, "agreement": "The 5 values agree on its sign. They span 8 kJ/mol, or 11% of ωB97M-V's.", "its_parts_kJ_per_mol": {"ωB97M-V electronic energy": 85.7, "spin–orbit shift": 0.2, "PBE0-D3(BJ) zero-point energy": -13.7, "heating to 298 K": 0.8}, "PBE0-D3(BJ)_entropy_at_298_K_J_per_mol_K": 31, "ωB97M-V_Gibbs_energy_at_1_bar_kJ_per_mol": {"298 K": 64, "500 K": 56, "700 K": 48}, "D3(BJ)_dispersion's_part_of_PBE0's_value_kJ_per_mol": 1.7}, "barrier": {"path": "One step, in the reactant's spin, in which one molecule of the co-reactant binds to the centre, and passes a hydrogen to the leaving ligand's donor atom. No other mechanism was searched, and one may be faster. Any complex of the two reactants isn't calculated here. Where a Lewis acid meets a base such as NH3 or H2O, the barrier from their complex can be higher by 100 kJ/mol or more.", "search": "It's the lowest found in 16 tries with the learned potential OrbMol-v2, refined in PBE0-D3(BJ). It was followed downhill to both sides in PBE0-D3(BJ) too.", "check_against_measurements": "This kind of step is unchecked, as the check had no such case. A check on 9 measured activation energies (of β-hydride elimination from alkyls of B, Al and Ga, and of the decay of SiH4, Si2H6 and GeH4) missed its marks, as only 5 gave a saddle in PBE0. With ωB97M-V added for such saddles, 9 of the same cases give one, and ωB97M-V is off by a mean of 10 kJ/mol (6.3%), and most on Si2H6, whose saddle lies under its products. Its changes between like molecules are 83% off, and too few are clear for a verdict.", "from_the_separate_reactants_to_the_saddle_without_tunnelling": {"enthalpy_at_298_K_kJ_per_mol": {"ωB97M-V": 75.5, "PBE0-D3(BJ)": 69.0, "r²SCAN-D4": 68.4, "ωB97M(2)": 82.5, "CCSD(T)": 78.3}, "agreement": "The 5 values agree on its sign. They span 14 kJ/mol, or 19% of ωB97M-V's.", "its_parts_kJ_per_mol": {"ωB97M-V electronic energy": 88.1, "spin–orbit shift": 0.2, "PBE0-D3(BJ) zero-point energy": -9.0, "heating to 298 K": -3.9}, "PBE0-D3(BJ)_entropy_at_298_K_J_per_mol_K": -130, "ωB97M-V_Gibbs_energy_at_1_bar_kJ_per_mol": {"298 K": 114, "500 K": 141, "700 K": 167}, "D3(BJ)_dispersion's_part_of_PBE0's_value_kJ_per_mol": -10.6}, "saddle_in_PBE0-D3(BJ)": {"imaginary_wavenumber_cm⁻¹": 114, "breaking": [{"bond": "N–H", "length_Å": 1.641, "order": 0.21}, {"bond": "Zr–Br", "length_Å": 3.488, "order": 0.11}], "forming": [{"bond": "Br–H", "length_Å": 1.515, "order": 0.72}, {"bond": "Zr–N", "length_Å": 2.057, "order": 0.9}], "moving_hydrogen's_intrinsic_charge_e": 0.18, "centre's_intrinsic_charge_e": 1.22, "atoms_Å": "Zr 0.000 0.000 0.000; Br -3.098 -0.952 -1.290; Br 2.337 0.735 0.355; Br -1.370 1.773 1.046; Br -0.072 -2.293 0.924; N -0.219 -0.008 -2.046; H -1.772 -0.510 -1.876; H -0.295 0.847 -2.584; H 0.206 -0.718 -2.631"}}, "rates": {"method": "Transition-state theory for this one path, with no tunnelling or recrossing, for a free precursor molecule in 100 Pa of the co-reactant. It's capped where the step or its reverse would outrun the collisions of hard spheres 5 Å across. Where the two bind by over about 90 kJ/mol, most of the precursor can be held as their complex, and reacts more slowly than this. It's the forward rate alone, in the high-pressure limit, so a small molecule at a reactor's pressure can be far slower, and a surface far faster. The rates aren't checked against measurements, and an error of 10 kJ/mol changes one 8-fold at 300 °C. The methods share their entropies, whose error can be tenfold too, and isn't in the spread.", "200 °C": {"log10_of_the_rate_per_s": {"ωB97M-V": -5.2, "PBE0-D3(BJ)": -4.5, "r²SCAN-D4": -4.4, "ωB97M(2)": -6.0, "CCSD(T)": -5.5}, "spread_across_methods_in_powers_of_ten": 1.6, "in_ωB97M-V": {"set_by": "the saddle", "ΔH_kJ_per_mol": 77, "log10_of_the_prefactor_of_exp(−ΔH/RT)_per_s": 3.3}}, "300 °C": {"log10_of_the_rate_per_s": {"ωB97M-V": -3.7, "PBE0-D3(BJ)": -3.1, "r²SCAN-D4": -3.0, "ωB97M(2)": -4.3, "CCSD(T)": -3.9}, "spread_across_methods_in_powers_of_ten": 1.3, "in_ωB97M-V": {"set_by": "the saddle", "ΔH_kJ_per_mol": 78, "log10_of_the_prefactor_of_exp(−ΔH/RT)_per_s": 3.4}}, "400 °C": {"log10_of_the_rate_per_s": {"ωB97M-V": -2.6, "PBE0-D3(BJ)": -2.1, "r²SCAN-D4": -2.0, "ωB97M(2)": -3.1, "CCSD(T)": -2.8}, "spread_across_methods_in_powers_of_ten": 1.1, "in_ωB97M-V": {"set_by": "the saddle", "ΔH_kJ_per_mol": 79, "log10_of_the_prefactor_of_exp(−ΔH/RT)_per_s": 3.6}}}, "species": [{"species": "ZrBr4", "name": "zirconium tetrabromide", "formula": "Br4Zr", "spin": "singlet", "starts_relaxed": {"by the learned potential": 16, "by DFT, until clearly higher": 3}, "in_PBE0-D3(BJ)": {"bonds_to_the_centre": [{"ligand": "Br", "count": 4, "distances_Å": {"Zr–Br": 2.463}, "bond_order": 1.11, "relaxed_force_constant_N_per_m": 212, "ligand's_intrinsic_charge_e": -0.27}], "angles_degrees": {"Br–Zr–Br": [109, 110]}, "centre's_charge_e": {"intrinsic": 1.09, "Bader": 2.21}, "dipole_moment_D": 0.0, "highest_filled_level_eV": -8.85, "orbital_gap_eV": 6.05, "zero_point_energy_kJ_per_mol": 9.1, "entropy_at_298_K_J_per_mol_K": 397, "strongest_harmonic_infrared_bands_[cm⁻¹,km/mol]": [[317, 210]], "atoms_Å": "Zr 0.000 0.000 0.000; Br -1.632 -1.156 -1.437; Br 2.206 -0.006 -1.094; Br -0.729 2.323 0.368; Br 0.158 -1.164 2.164"}}, {"species": "NH3", "name": "ammonia", "formula": "H3N", "smiles": "N", "spin": "singlet"}, {"species": "ZrBr3(NH2)", "name": "amidotribromozirconium", "formula": "H2Br3NZr", "spin": "singlet", "starts_relaxed": {"by the learned potential": 24, "by DFT, until clearly higher": 3}, "in_PBE0-D3(BJ)": {"bonds_to_the_centre": [{"ligand": "Br", "count": 3, "distances_Å": {"Zr–Br": 2.493}, "bond_order": 1.01, "relaxed_force_constant_N_per_m": 194, "ligand's_intrinsic_charge_e": -0.34}, {"ligand": "NH2", "count": 1, "distances_Å": {"Zr–N": 1.985}, "bond_order": 1.18, "relaxed_force_constant_N_per_m": 351, "ligand's_intrinsic_charge_e": -0.24}], "angles_degrees": {"Br–Zr–Br": [109, 110, 115], "Br–Zr–N": [107, 109]}, "centre's_charge_e": {"intrinsic": 1.23, "Bader": 2.29}, "dipole_moment_D": 2.74, "highest_filled_level_eV": -8.2, "orbital_gap_eV": 5.85, "zero_point_energy_kJ_per_mol": 70.1, "entropy_at_298_K_J_per_mol_K": 422, "strongest_harmonic_infrared_bands_[cm⁻¹,km/mol]": [[308, 109], [475, 207], [670, 114], [1520, 60], [3552, 98]], "atoms_Å": "Zr 0.000 0.000 0.000; Br -0.399 -2.131 -1.231; Br -2.130 1.273 0.133; Br 1.065 -0.460 2.196; N 1.279 1.105 -1.040; H 1.038 1.705 -1.818; H 2.278 1.144 -0.883"}}, {"species": "HBr", "name": "hydrogen bromide", "formula": "HBr", "smiles": "Br", "spin": "singlet"}], "run_times": ["search over shapes, conformers and spins, with the learned potential OrbMol-v2, 4 runs (2 to 7 atoms): 10 to 23 s each on 4 vCPUs (AMD EPYC).", "PBE0-D3(BJ) relaxations and vibrations, in the DFT code, 2 runs (5 to 7 atoms): 418 to 572 s each on 8 vCPUs (AMD EPYC).", "single points in four functionals, with PBE0's charges and bond orders, in the DFT code, 3 runs (5 to 9 atoms): 109 to 177 s each on 8 vCPUs (AMD EPYC).", "PBE0-D3(BJ) relaxations and vibrations, in the DFT code, 2 runs (2 to 4 atoms): 6 to 7 s each on 4 vCPUs (AMD EPYC).", "single points in four functionals, with PBE0's charges and bond orders, in the DFT code, 2 runs (2 to 4 atoms): 10 to 15 s each on 4 vCPUs (AMD EPYC).", "PBE0 single points without and with spin–orbit coupling, in the DFT code, 5 runs (2 to 9 atoms): 3 to 36 s each on 4 vCPUs (AMD EPYC).", "CCSD(T) in a triple-zeta basis, and MP2 in a quadruple-zeta one, in the DFT code, 3 runs (5 to 9 atoms): 107 to 334 s each on 16 vCPUs (AMD EPYC).", "CCSD(T) in a triple-zeta basis, and MP2 in a quadruple-zeta one, in the DFT code, 2 runs (2 to 4 atoms): 3 s each on 4 vCPUs (AMD EPYC).", "search for the saddle point, with the learned potential OrbMol-v2 (9 atoms): 91 s on 4 vCPUs (AMD EPYC).", "PBE0-D3(BJ) saddle search and vibrations, in the DFT code (9 atoms): 1,208 s on 8 vCPUs (AMD EPYC)."]}